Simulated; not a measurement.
{"formula": "V5MoRu4", "space_group": "P4/mmm", "property": "magnetocrystalline anisotropy and orbital moments", "method": {"name": "r²SCAN with spin–orbit coupling, in the projected form, by second variation, summed by tetrahedra", "program": "dft", "known_error": "On 20 ferromagnetic metals in our tests, given their measured structures and orders, it had the measured easy direction for 16 and the anisotropy constant within a factor of two for 10, but another order can reverse its sign. r²SCAN has no unique form for spins that can tilt. On 60 random magnets with small cells, in the DFT code but with smearing, older PAW data and coarser k-meshes, the spin–orbit part in its multicollinear form, which we trust less, differed from the projected form's by a median of 21%, and had the other sign for 6. In the projected form, second variation came within 10% of self-consistent runs for 56 of the 58 of those that had both."}, "notes": ["The anisotropy is for 0 K, and includes the dipolar energy. We haven't tested the orbital moments against measurements.", "An element's sites are numbered as they come in the structure.", "The remaining notes are on the crystal's structure and ground state.", "r²SCAN can give a metal moments that are too large, or that the real one lacks, and can choose the wrong order."], "caution": "Some of these results are doubtful; see the notes after them.", "values": {"anisotropy_constant_MJ_per_m3": 0.031, "anisotropy_energy_meV_per_magnetic_atom": 0.0087, "easy_axis": "c", "direction_is_clear_of_the_k_point_error": false, "spin_magnetisation_T": 0.2, "orbital_moments_μB": {"spins along c": {"V1": -0.006, "V2": -0.004, "V3": -0.006, "Ru1": 0.014, "Ru2": 0.012}, "spins along [110]": {"V1": -0.002, "V2": -0.005, "V3": -0.007, "Ru1": 0.013, "Ru2": 0.012}}}, "structure": {"cell": {"a": 3.005, "c": 15.045}, "sites": [["V", "1a", 0, 0, 0], ["V", "2g", 0, 0, 0.1992], ["V", "2g", 0, 0, 0.4004], ["Mo", "1d", 0.5, 0.5, 0.5], ["Ru", "2h", 0.5, 0.5, 0.0986], ["Ru", "2h", 0.5, 0.5, 0.298]], "relaxed_in": "r²SCAN", "starting_structure": "a calculated one from the Alexandria database"}, "ground_state": {"method": "r²SCAN", "program": "dft", "energy_above_hull_meV_per_atom": 22, "magnetic_order": "ferromagnetic"}, "notes_on_the_results": {"notes": ["Spin–orbit coupling is added to the collinear state by second variation. In r²SCAN the spin moments within atomic spheres are V1 0.82, V2 0.83, V3 0.24, Mo −0.18, Ru1 −0.17, Ru2 −0.18 μB.", "The easy axis comes out as c. Spins at right angles to it, along [110], cost 0.0087 meV per magnetic atom more, so K = 0.031 MJ/m³, to within about 0.066 from the k-points and how they are summed. K is too near its error, so which direction is easier isn't settled.", "In meV per magnetic atom, the energy along [110] less that along c is made of −0.0032 from spin–orbit coupling in second variation with smearing, +0.0142 from removing the smearing and −0.0022 from the dipolar fields between the atoms (without a sample's shape). Half the change in each element's spin–orbit energy is V −0.0026, Mo +0.0023, Ru −0.0042. That splits what two elements cause together equally between them, and would add up to the first part if second order were exact. Here the shares add up to −0.0045, which is far from it, so they are at best a rough guide to which element causes the anisotropy.", "Orbital moments are means over a site's atoms, projected on orthogonalised (Löwdin) atomic orbitals, in second variation, and positive where parallel to the atom's spin.", "The anisotropy field 2|K|/M would be 0.395 T and the hardness 1.00, but no field, magnetic hardness or energy product is given as a value, since K's sign isn't settled.", "The dipolar part is summed over the spin density of the run without spin–orbit coupling. It leaves out each atom's field on itself, taking an atom to be all the points that lie nearest to it. With touching spheres as the atoms, it would be −0.0023 meV per magnetic atom, in place of −0.0022.", "In its projected form, r²SCAN sees the spin density only along the direction that is being tested, so a tilt of the spins away from that direction has no exchange field.", "The finest k-mesh has 2,304 points. The directions' energies are summed on it by tetrahedra, which have no smearing but converge more slowly with the k-mesh. The density, the spin and orbital moments and the elements' shares have a Gaussian smearing of 0.1 eV. The PAW data and the cutoff, of 495 eV, are the defaults of the DFT code."]}, "run_times": {"this_property": ["r²SCAN single point (10 atoms, 288 k-points, spin-polarised): 23 s on 4 vCPUs (Intel Xeon).", "NumPy and SciPy, dipolar sum over the spin density: 5 s on 4 vCPUs (Intel Xeon).", "r²SCAN single point with force-theorem magnetic anisotropy, continued from the converged state (10 atoms, 288 k-points, 2,304-point k-mesh for the non-self-consistent bands, spin-polarised): 3.6 min on 4 vCPUs (Intel Xeon).", "Together these used 16 vCPU-minutes."]}}